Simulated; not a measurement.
{"series": "Guests put into the same voids of amorphous Ru₅₀Ti₅₀, in which only the guest changes", "guest": "Ag", "host": "amorphous Ru₅₀Ti₅₀", "what": "One extra Ag atom, put in turn into each cell's roomiest void and the roomiest that lies 4.5 Å or more from that, and the lowest way that was found out of the place in which it comes to rest. That can be the site of a host atom, which it has pushed away. These are single hops, often uphill or with neighbours moving too, and not a path across the film.", "method": "Plane-wave PAW DFT in our DFT code, in neutral cells at the host's own lattice, with a Gaussian smearing of 0.1 eV and no vibrational terms. r²SCAN relaxed the atoms to about 0.025 eV/Å, and ran climbing-image elastic bands to 0.06, at the one k-point (¼, ¼, ¼) and without the program's default test that a top has only one unstable direction. Its energies are single points with a search for lower electronic states, on a shifted 2×2×2 mesh, with a smooth cutoff centred on 510 eV, and are extrapolated to no smearing. PBEsol and RPBE have the same structures, scaled to the host's volume in that functional, with no relaxation or search of their own, so a very low barrier can come out negative. They start from r²SCAN's state, or for a foreign guest from V to Ni afresh, with a moment on it.", "search": "The learned potential PET-MAD-S 1.6 let the guest fall, up to six times, to any lower state that it found within 2 Å or behind a barrier under 0.3 eV. It then pulled it in up to 16 directions until it rested in a well 2 Å or more away, and relaxed up to six of those paths. r²SCAN ran up to four of the lowest. From r²SCAN's start, another learned potential then made bands to up to 32 points around the guest, and r²SCAN ran up to three of the lowest. Where r²SCAN met a lower start, both searches proposed again from there, for up to six rounds in all. r²SCAN's lowest band from the last start that moves the guest 1.8 Å or more is given, with any that ends in a well preferred.", "definitions": "The solution energy is the cell's with the guest, less the host's and that of an atom of the guest's element. Where the host relaxed to a lower state once the guest was taken out, that state is the reference (host_settled_by_eV). The barrier is the path's top over its start, and the top over the element is the sum of those two. Any settling of the glass along the path counts in its top and end. An element's reference is its crystal, relaxed in each functional: face-centred cubic Ag. A rate is (kT/h) exp(−barrier/kT), with that prefactor assumed, for a guest that is already at the start. It ignores the hop back, and so is no rate of diffusion. Neighbours lie within 0.45 Å of the sum of the two covalent radii. Charges and volumes are Bader's, and are null where the program warned of unstable basins at or beside the guest, and for Be, whose charges proved erratic. Moments are Hirshfeld's, and in a host that is otherwise no magnet a small one on the cell alone may be an artefact. atoms_near lists those within 3.6 Å of the guest, by their x, y and z from it in Å. band is at the one k-point, and gives each image's distance of the guest from its start in Å, and its energy in eV. Of the other bands, an unfinished one was usually stopped as too high, so its top is no saddle, and one to no well ends under 0.05 eV below its top. band's_warnings are the program's own codes. estimated_change_at_a_relaxed_volume_eV comes from the pressures and the bulk modulus, and isn't included in any value.", "lab_check": "This missed its check. In 16 scored cases in glasses of metals alone, the main method's mean barrier was on average 48% from the measured activation energy of diffusion (Hahn et al., 1987; Dörner and Mehrer, 1991; Sharma et al., 1994; Faupel et al., 2003; Rigoni et al., 2024), and too low in all, where our mark was 20%. So these single hops' barriers and rates shouldn't be taken for those of long-range diffusion. Changes between guests in one glass were off by a mean of 0.18 eV, or 65% of their measured size, and 8 of the 8 over 0.3 eV had the right sign. Ag's mean barrier in CuZr was 32% over a doubtful measurement that we had set aside beforehand. No solution energy was checked.", "known_errors": "Sites differ, so in nitrides and carbides a case's mean solution energy has a standard error of about 0.24 eV (34% of its typical size), and its mean barrier one of 0.23 eV (18%). In other hosts those are 0.16 eV (26%) and 0.18 eV (16%). A missed path leaves a barrier too high, and a missed site leaves a solution energy too high and usually its barrier too low. A settling of the glass that no run exposed counts as binding, and leaves a solution energy too low. The later rounds of the search lowered the first round's top by over 0.1 eV in 161 of 791 voids. In 5% of hops the motion across the top is chiefly the host's, so the barrier of the guest's own step may differ. In 15 cases, a search twice as hard from another seed moved 90 solution energies by a mean of 0.24 eV (31% of their mean size): 22 down and 14 up by over 0.1 eV, and at worst by 2.0. It moved 88 barriers by a mean of 0.29 eV (22% of their mean size): 22 down and 24 up by over 0.1 eV, and at worst by 2.5. It moved those 15 cases' mean barriers by a mean of 0.16 eV (12% of their mean size). Going from the one k-point to the mesh moved 1309 barriers of voids and vacancies by a mean of 0.05 eV (5% of their mean size), and a 3×3×3 mesh then moved 16 voids' barriers by a mean of 0.02 eV (1% of their mean size). VASP's r²SCAN, on the same structures, differed from 23 barriers by a mean of 0.005 eV (0.5% of their mean size). The test of a top's order left 13 voids' barriers unchanged, 12 of them in metallic glasses. Three more, in trial cells of nitrides, gave no comparison, as the repeat found a lower start. No larger cell was tried.", "the_host": {"cells": "3 periodic cells with no surface, chosen from four or five for a low energy and no strong Bragg peak, though so small a cell can be partly ordered or demixed. Learned potentials quenched them from the melt (NEP89, under 1 GPa, at about 100 K/ps; PET-MAD-S 1.6 at about 100 and 2000 K/ps). The learned PET-MAD-S 1.6 annealed each briefly and kept whichever of 510 or more local disturbances, swaps of unlike atoms among them, lowered it, and r²SCAN relaxed it to about zero stress. Such a glass can still settle further, and a deposited film can be more porous, less pure or crystalline.", "atoms_in_a_cell": {"Ru": 50, "Ti": 50}, "in_r²SCAN_without_spin": {"density_g_cm3": 8.17, "one_cell's_rough_bulk_modulus_GPa": 200, "states_at_the_Fermi_level_per_eV_and_atom": 0.7, "mean_Bader_charges_e": {"Ru": -1.29, "Ti": 1.29}}}, "over_the_voids": {"solution_energy_eV": {"count": 5, "mean": {"r²SCAN": 1.12, "PBEsol": 0.83, "RPBE": 1.03}, "r²SCAN's_range": [0.24, 2.44], "r²SCAN's_standard_error": 0.41, "methods'_agreement_beyond_0.05_eV": {"on_each_member's_sign": {"agree": 3, "disagree": 1, "too_close_to_tell": 1}, "on_each_pair's_order": {"agree": 8, "disagree": 0, "too_close_to_tell": 2}}}, "barrier_eV": {"count": 5, "mean": {"r²SCAN": 1.22, "PBEsol": 1.29, "RPBE": 1.1}, "r²SCAN's_range": [0.63, 1.75], "r²SCAN's_standard_error": 0.22, "methods'_agreement_beyond_0.05_eV": {"on_each_member's_sign": {"agree": 5, "disagree": 0}, "on_each_pair's_order": {"agree": 8, "disagree": 0, "too_close_to_tell": 2}}}, "top_over_the_element_eV": {"count": 5, "mean": {"r²SCAN": 2.34, "PBEsol": 2.12, "RPBE": 2.13}, "r²SCAN's_range": [1.29], "r²SCAN's_standard_error": 0.35, "methods'_agreement_beyond_0.05_eV": {"on_each_member's_sign": {"agree": 5, "disagree": 0}, "on_each_pair's_order": {"agree": 10, "disagree": 0}}}}, "voids": [{"cell": 1, "solution_energy_eV": {"r²SCAN": 1.41, "PBEsol": 1.0, "RPBE": 1.23}, "barrier_eV": {"PBEsol": 2.01, "RPBE": 1.7}, "top_over_the_element_eV": {"PBEsol": 3.01, "RPBE": 2.93}, "end_over_start_eV": {"PBEsol": 1.58, "RPBE": 1.28}, "log10_of_the_hop's_rate_per_s": {"100 °C": {"r²SCAN": -10.3, "PBEsol": -14.3, "RPBE": -10.0, "spread": 4.3}, "400 °C": {"r²SCAN": 0.3, "PBEsol": -1.9, "RPBE": 0.4, "spread": 2.3}}, "in_r²SCAN": {"start's_distance_from_the_void_Å": 0.5, "at_the_start": {"neighbours": {"Ru": {"count": 6, "shortest_Å": 2.66, "mean_Å": 2.78}, "Ti": {"count": 6, "shortest_Å": 2.53, "mean_Å": 2.85}}, "charge_e": -0.63, "volume_Å³": 16.8, "moment_μB": 0.0, "atoms_near": "Ti 1.25 0.17 2.20; Ti -1.21 1.90 -1.27; Ru -1.70 -1.19 -1.66; Ti 1.16 -0.88 -2.24; Ti -1.60 -1.82 1.29; Ru 2.51 -1.11 -0.03; Ru -1.22 0.60 2.40; Ru 1.43 1.60 -1.85; Ru 0.25 -2.76 -0.58; Ru 1.17 2.48 0.75; Ti -3.06 0.31 0.12; Ru -1.82 2.71 0.94; Ti 1.18 -2.68 1.88; Ti 3.33 1.23 0.03"}, "host_atoms_displaced_over_1_Å_at_the_start": {"Ru": 2, "Ti": 1}, "rise_in_the_cell's_pressure_on_insertion_GPa": 1.75, "estimated_change_at_a_relaxed_volume_eV": {"solution_energy": -0.07, "barrier": -0.1}, "at_the_top": {"neighbours": {"Ru": {"count": 5, "shortest_Å": 2.49, "mean_Å": 2.86}, "Ti": {"count": 6, "shortest_Å": 2.42, "mean_Å": 2.83}}, "charge_e": -0.74, "volume_Å³": 18.6, "moment_μB": 0.0, "atoms_near": "Ti -0.38 -1.33 1.99; Ru -0.06 -0.50 -2.44; Ti 0.60 2.38 -0.68; Ti -2.12 1.54 0.41; Ru 1.67 -2.11 -0.36; Ru -0.15 1.23 2.50; Ti 2.17 0.89 1.78; Ti 2.37 -0.11 -1.84; Ru -2.68 -1.14 -0.78; Ru -0.83 -3.04 -0.99; Ti -2.17 0.67 -2.53; Ru -2.96 -0.46 1.82"}, "moving_most_across_the_top": "the guest", "at_the_end": {"neighbours": {"Ru": {"count": 6, "shortest_Å": 2.52, "mean_Å": 2.77}, "Ti": {"count": 6, "shortest_Å": 2.47, "mean_Å": 2.91}}, "charge_e": -0.7, "volume_Å³": 18.0, "moment_μB": 0.0}, "jump_Å": 2.87, "neighbours_left_behind": 7, "other_atoms_that_moved_over_1_Å": ["Ru 1.3", "Ti 1.2"], "band": [[0.0, 0.0], [0.2, 0.23], [0.5, 0.67], [0.7, 1.11], [1.1, 1.51], [1.5, 1.61], [1.8, 1.59], [2.1, 1.51], [2.4, 1.43], [2.7, 1.27], [2.9, 1.21]], "band_ended_unconverged_with_forces_eV_Å": {"at_its_top": 0.031, "largest": 0.155}, "other_bands'_tops_eV": ["1.61", "1.61", "1.70", "1.80 (unfinished)", "1.85 (unfinished)", "2.00 (unfinished)"], "moved_with_spin": false, "rise_in_the_cell's_pressure_from_start_to_top_GPa": 0.95}}, {"cell": 1, "took_the_site_of_a_host_atom": "Ti", "solution_energy_eV": {"r²SCAN": 2.44, "PBEsol": 2.28, "RPBE": 2.36}, "barrier_eV": {"r²SCAN": 0.63, "PBEsol": 0.56, "RPBE": 0.46}, "top_over_the_element_eV": {"r²SCAN": 3.07, "PBEsol": 2.84, "RPBE": 2.82}, "end_over_start_eV": {"r²SCAN": 0.1, "PBEsol": 0.06, "RPBE": -0.02}, "log10_of_the_hop's_rate_per_s": {"100 °C": {"r²SCAN": 4.4, "PBEsol": 5.4, "RPBE": 6.7, "spread": 2.3}, "400 °C": {"r²SCAN": 8.5, "PBEsol": 9.0, "RPBE": 9.7, "spread": 1.2}}, "in_r²SCAN": {"start's_distance_from_the_void_Å": 1.9, "at_the_start": {"neighbours": {"Ru": {"count": 5, "shortest_Å": 2.66, "mean_Å": 2.91}, "Ti": {"count": 7, "shortest_Å": 2.61, "mean_Å": 2.79}}, "charge_e": -0.81, "volume_Å³": 18.9, "moment_μB": 0.0}, "host_atoms_displaced_over_1_Å_at_the_start": {"Ti": 2}, "rise_in_the_cell's_pressure_on_insertion_GPa": 2.38, "estimated_change_at_a_relaxed_volume_eV": {"solution_energy": -0.13, "barrier": -0.04}, "at_the_top": {"neighbours": {"Ru": {"count": 5, "shortest_Å": 2.72, "mean_Å": 2.88}, "Ti": {"count": 6, "shortest_Å": 2.48, "mean_Å": 2.75}}, "charge_e": -0.78, "volume_Å³": 18.1, "moment_μB": 0.0, "atoms_near": "Ti 1.80 -1.62 -0.51; Ti -2.22 -1.08 -0.28; Ti 0.54 1.95 1.47; Ru 1.73 1.68 -1.26; Ru -2.10 1.65 0.83; Ru 1.25 -0.96 2.31; Ti -1.37 1.11 -2.18; Ru -0.26 -1.71 -2.26; Ti -1.13 -0.20 2.83; Ti -0.36 -2.73 1.56; Ru 3.19 0.30 0.53; Ru -0.38 3.19 -1.00"}, "moving_most_across_the_top": "Ru, 4.1 Å from the guest", "at_the_end": {"neighbours": {"Ru": {"count": 5, "shortest_Å": 2.58, "mean_Å": 2.82}, "Ti": {"count": 7, "shortest_Å": 2.44, "mean_Å": 2.93}}, "charge_e": -0.72, "volume_Å³": 18.6, "moment_μB": 0.0}, "jump_Å": 2.71, "neighbours_left_behind": 7, "other_atoms_that_moved_over_1_Å": ["Ti 2.1", "Ti 2.0", "Ru 1.3"], "band": [[0.0, 0.0], [0.1, 0.1], [0.4, 0.39], [0.8, 0.59], [1.1, 0.62], [1.2, 0.68], [1.4, 0.53], [1.7, 0.43], [2.1, 0.35], [2.4, 0.24], [2.7, 0.19]], "other_bands'_tops_eV": ["0.80", "0.80 (unfinished)", "0.87 (unfinished)", "0.87 (unfinished)", "0.88 (unfinished)"], "moved_with_spin": false, "rise_in_the_cell's_pressure_from_start_to_top_GPa": 0.37}}, {"cell": 2, "solution_energy_eV": {"r²SCAN": 0.24, "PBEsol": -0.11, "RPBE": 0.12}, "barrier_eV": {"r²SCAN": 1.75, "PBEsol": 1.97, "RPBE": 1.7}, "top_over_the_element_eV": {"r²SCAN": 1.98, "PBEsol": 1.85, "RPBE": 1.81}, "end_over_start_eV": {"r²SCAN": 0.99, "PBEsol": 1.12, "RPBE": 0.97}, "log10_of_the_hop's_rate_per_s": {"100 °C": {"r²SCAN": -10.7, "PBEsol": -13.7, "RPBE": -10.0, "spread": 3.7}, "400 °C": {"r²SCAN": 0.1, "PBEsol": -1.6, "RPBE": 0.4, "spread": 2.0}}, "in_r²SCAN": {"start's_distance_from_the_void_Å": 1.0, "at_the_start": {"neighbours": {"Ru": {"count": 6, "shortest_Å": 2.63, "mean_Å": 2.78}, "Ti": {"count": 6, "shortest_Å": 2.56, "mean_Å": 2.95}}, "charge_e": -0.74, "volume_Å³": 19.0, "moment_μB": 0.0, "atoms_near": "Ti 0.48 -2.22 -1.17; Ti -1.27 -0.42 2.21; Ru -1.89 1.71 0.65; Ru 1.53 0.26 -2.19; Ru 2.23 1.54 -0.06; Ru 0.87 1.37 2.35; Ru -0.39 2.23 -1.79; Ru -1.00 -0.66 -2.66; Ti 1.51 -1.56 2.01; Ti -2.78 -1.14 -0.16; Ti 0.28 3.08 0.57; Ti 3.33 -0.83 -0.28"}, "host_atoms_displaced_over_1_Å_at_the_start": {"Ru": 1}, "rise_in_the_cell's_pressure_on_insertion_GPa": 1.8, "estimated_change_at_a_relaxed_volume_eV": {"solution_energy": -0.08, "barrier": -0.08}, "at_the_top": {"neighbours": {"Ru": {"count": 4, "shortest_Å": 2.66, "mean_Å": 3.0}, "Ti": {"count": 6, "shortest_Å": 2.47, "mean_Å": 2.88}}, "charge_e": -0.67, "volume_Å³": 20.7, "moment_μB": 0.0, "atoms_near": "Ti 1.90 -1.26 -0.95; Ti -2.43 0.26 0.50; Ti 0.19 0.68 2.48; Ru 0.23 0.25 -2.64; Ru -0.49 2.61 0.95; Ru -2.49 -0.36 -1.89; Ti 0.56 -2.57 1.73; Ti -1.54 2.17 -1.75; Ru 2.61 1.16 -1.74; Ti -0.72 -2.17 -2.54; Ru -1.96 -1.69 2.27; Ti -1.80 -3.04 0.08; Ru 0.78 3.16 -1.48"}, "moving_most_across_the_top": "the guest", "at_the_end": {"neighbours": {"Ru": {"count": 5, "shortest_Å": 2.78, "mean_Å": 2.87}, "Ti": {"count": 6, "shortest_Å": 2.49, "mean_Å": 2.71}}, "charge_e": -0.85, "volume_Å³": 19.2, "moment_μB": 0.0}, "jump_Å": 2.83, "neighbours_left_behind": 8, "other_atoms_that_moved_over_1_Å": ["Ti 1.1"], "band": [[0.0, 0.0], [0.0, 0.19], [0.1, 0.21], [0.6, 0.72], [1.6, 1.75], [2.4, 1.32], [2.7, 1.1], [2.8, 0.94], [2.8, 0.72], [2.8, 0.91], [2.8, 0.93]], "band's_warnings": ["neb_end_point"], "other_bands'_tops_eV": ["1.79", "2.45 (unfinished)", "2.64 (unfinished)", "2.76 (unfinished)"], "moved_with_spin": false, "rise_in_the_cell's_pressure_from_start_to_top_GPa": 0.76}}, {"cell": 2, "no_barrier": "The cell has partly ordered once this guest is taken out, so this place gives no value."}, {"cell": 3, "took_the_site_of_a_host_atom": "Ti", "doubts": ["Some of these results are doubtful; see the notes after them."], "solution_energy_eV": {"r²SCAN": 0.28, "PBEsol": 0.03, "RPBE": 0.3}, "barrier_eV": {"r²SCAN": 1.01, "PBEsol": 0.85, "RPBE": 0.66}, "top_over_the_element_eV": {"r²SCAN": 1.29, "PBEsol": 0.88, "RPBE": 0.96}, "end_over_start_eV": {"r²SCAN": 0.39, "PBEsol": 0.27, "RPBE": 0.16}, "log10_of_the_hop's_rate_per_s": {"100 °C": {"r²SCAN": -0.7, "PBEsol": 1.4, "RPBE": 3.9, "spread": 4.6}, "400 °C": {"r²SCAN": 5.6, "PBEsol": 6.8, "RPBE": 8.2, "spread": 2.6}}, "in_r²SCAN": {"start's_distance_from_the_void_Å": 1.5, "at_the_start": {"neighbours": {"Ru": {"count": 4, "shortest_Å": 2.58, "mean_Å": 2.88}, "Ti": {"count": 8, "shortest_Å": 2.57, "mean_Å": 2.95}}, "charge_e": -0.84, "volume_Å³": 20.5, "moment_μB": 0.0, "atoms_near": "Ti 2.00 -0.20 -1.60; Ru -0.42 -2.27 1.15; Ti -0.32 2.18 1.56; Ti -2.28 1.34 -0.78; Ru 1.22 2.35 -0.91; Ru -0.10 0.56 -2.87; Ti 1.18 -0.91 2.57; Ti -1.79 -1.55 -1.81; Ti -2.77 -0.58 1.22; Ti 2.73 1.26 1.08; Ru 2.98 -1.16 0.43; Ti 1.20 -3.05 -0.91"}, "host_atoms_displaced_over_1_Å_at_the_start": {"Ru": 1, "Ti": 4}, "rise_in_the_cell's_pressure_on_insertion_GPa": 1.35, "estimated_change_at_a_relaxed_volume_eV": {"solution_energy": -0.04, "barrier": -0.1}, "at_the_top": {"neighbours": {"Ru": {"count": 4, "shortest_Å": 2.67, "mean_Å": 2.84}, "Ti": {"count": 8, "shortest_Å": 2.64, "mean_Å": 2.97}}, "charge_e": -0.73, "volume_Å³": 20.1, "moment_μB": 0.0, "atoms_near": "Ti 0.88 2.47 -0.35; Ru -1.21 -0.21 2.37; Ru 1.09 -2.19 -1.09; Ti 2.40 -0.99 0.89; Ti -2.70 -0.10 -0.51; Ru -1.79 2.24 -0.15; Ti -0.92 1.32 -2.45; Ti 2.00 -0.02 -2.40; Ru 2.18 1.52 1.67; Ti -0.81 2.19 2.14; Ti -0.68 -2.63 1.71; Ti -1.43 -2.63 -1.20"}, "moving_most_across_the_top": "Ru, 5.3 Å from the guest", "at_the_end": {"neighbours": {"Ru": {"count": 5, "shortest_Å": 2.82, "mean_Å": 3.04}, "Ti": {"count": 8, "shortest_Å": 2.81, "mean_Å": 2.96}}, "charge_e": -0.71, "volume_Å³": 20.6, "moment_μB": 0.0}, "jump_Å": 2.57, "neighbours_left_behind": 6, "other_atoms_that_moved_over_1_Å": ["Ti 2.0", "Ru 1.5", "Ru 1.5", "Ti 1.2", "Ru 1.2", "Ti 1.1"], "band": [[0.0, 0.0], [0.6, 0.46], [1.7, 0.33], [2.0, 0.61], [2.1, 0.95], [2.3, 0.61], [2.6, 0.49]], "other_bands'_tops_eV": ["2.01 (unfinished)", "2.61 (unfinished)", "2.99 (unfinished)", "3.07 (unfinished)"], "moved_with_spin": false, "rise_in_the_cell's_pressure_from_start_to_top_GPa": 1.07}, "notes_on_the_results": {"doubts": ["The motion across the top is chiefly that of other atoms, so the barrier of the hopping atom's own step may differ."]}}, {"cell": 3, "took_the_site_of_a_host_atom": "Ti", "solution_energy_eV": {"r²SCAN": 1.24, "PBEsol": 0.95, "RPBE": 1.14}, "barrier_eV": {"r²SCAN": 1.03, "PBEsol": 1.08, "RPBE": 0.98}, "top_over_the_element_eV": {"r²SCAN": 2.26, "PBEsol": 2.04, "RPBE": 2.11}, "end_over_start_eV": {"r²SCAN": 0.93, "PBEsol": 0.91, "RPBE": 0.89}, "log10_of_the_hop's_rate_per_s": {"100 °C": {"r²SCAN": -1.0, "PBEsol": -1.7, "RPBE": -0.3, "spread": 1.4}, "400 °C": {"r²SCAN": 5.5, "PBEsol": 5.1, "RPBE": 5.8, "spread": 0.7}}, "host_settled_by_eV": {"r²SCAN": 0.29}, "in_r²SCAN": {"start's_distance_from_the_void_Å": 1.2, "at_the_start": {"neighbours": {"Ru": {"count": 6, "shortest_Å": 2.7, "mean_Å": 2.84}, "Ti": {"count": 6, "shortest_Å": 2.57, "mean_Å": 2.75}}, "charge_e": -0.71, "volume_Å³": 17.8, "moment_μB": 0.0, "atoms_near": "Ti 2.21 -0.14 -1.29; Ti -2.23 -1.47 -0.19; Ru -0.17 2.69 -0.09; Ti -0.10 1.43 2.29; Ru -2.47 0.97 0.56; Ti 0.40 -2.02 1.79; Ru 1.18 -2.40 -0.75; Ti -1.85 1.22 -1.73; Ru 2.50 -0.38 1.31; Ru 0.41 1.42 -2.49; Ti -0.15 -1.25 -2.77; Ru -1.65 -1.05 2.43"}, "host_atoms_displaced_over_1_Å_at_the_start": {"Ru": 1, "Ti": 1}, "rise_in_the_cell's_pressure_on_insertion_GPa": 1.79, "estimated_change_at_a_relaxed_volume_eV": {"solution_energy": -0.06, "barrier": -0.04}, "at_the_top": {"neighbours": {"Ru": {"count": 5, "shortest_Å": 2.67, "mean_Å": 2.84}, "Ti": {"count": 6, "shortest_Å": 2.54, "mean_Å": 2.84}}, "charge_e": -0.72, "volume_Å³": 19.0, "moment_μB": 0.0, "atoms_near": "Ti 1.46 -1.90 -0.87; Ti -1.40 -0.59 2.16; Ru -2.49 -0.84 -0.48; Ru -0.35 1.16 -2.40; Ru 1.43 2.24 -0.56; Ti -0.77 2.60 0.49; Ti 1.93 1.17 1.63; Ru 2.00 -1.49 1.47; Ti -0.98 -2.86 0.14; Ru -0.45 -1.57 -2.77; Ti -2.58 1.45 -1.48; Ru -1.38 1.74 2.67; Ru 2.31 -0.03 -2.73"}, "moving_most_across_the_top": "Ti, 2.5 Å from the guest", "at_the_end": {"neighbours": {"Ru": {"count": 6, "shortest_Å": 2.64, "mean_Å": 2.84}, "Ti": {"count": 5, "shortest_Å": 2.56, "mean_Å": 2.79}}, "charge_e": -0.7, "volume_Å³": 18.7, "moment_μB": 0.0}, "jump_Å": 2.74, "neighbours_left_behind": 6, "other_atoms_that_moved_over_1_Å": ["Ti 2.1", "Ti 1.5"], "band": [[0.0, 0.0], [0.2, 0.15], [0.5, 0.3], [0.9, 0.4], [1.2, 0.42], [1.6, 0.63], [1.8, 0.68], [2.1, 0.69], [2.3, 0.81], [2.5, 1.06], [2.7, 0.98]], "other_bands'_tops_eV": ["1.09", "1.33", "0.67 (to no well)", "1.47 (unfinished)", "1.51 (unfinished)"], "moved_with_spin": false, "rise_in_the_cell's_pressure_from_start_to_top_GPa": 0.42}}], "run_times": ["a search for paths on the learned potential PET-MAD-S 1.6 (101 atoms): 3,016 s on 16 vCPUs (AMD EPYC).", "r²SCAN relaxations and elastic bands in our DFT code, for a guest in a void, 18 runs (101 atoms): 60 to 206 s each on one H100.", "searches for saddles and their ends with a learned potential, and not DFT, 10 runs (101 atoms): 28 to 164 s each on one shared H100.", "a search for paths on the learned potential PET-MAD-S 1.6, 2 runs (101 atoms): 2,221 to 2,636 s each on 4 vCPUs (AMD EPYC).", "searches for lower electronic states, and single points in r²SCAN, PBEsol and RPBE, in our DFT code, 9 runs (100 to 101 atoms): 38 to 123 s each on one H100.", "r²SCAN relaxation of an element's crystal in our DFT code (1 atoms): 8 s on 8 vCPUs (AMD EPYC).", "PBEsol relaxation of an element's crystal in our DFT code (1 atoms): 6 s on 8 vCPUs (AMD EPYC).", "RPBE relaxation of an element's crystal in our DFT code (1 atoms): 7 s on 8 vCPUs (AMD EPYC).", "searches for lower electronic states, and single points in r²SCAN, PBEsol and RPBE, in our DFT code, 2 runs (100 atoms): 41 to 43 s each on one H200."]}